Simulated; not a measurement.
{"formula": "FeScF6", "space_group": "R-3", "property": "shifts of the vibrations at Γ with pressure", "method": {"name": "harmonic modes at Γ, from force constants by displacements in r²SCAN+U, in cells with 2% less and more volume, with the shape and atoms relaxed, in the same magnetic order", "program": "The DFT code, with our own scripts for the modes and their slopes", "known_error": "We haven't tested a magnet's slopes against measurement, but in 14 insulators without moments, half of 62 measured slopes, all under 10 cm⁻¹ per GPa, were met within 0.4."}, "notes": ["A Grüneisen parameter is −d ln ν/d ln V, and a slope is that times the frequency over the bulk modulus, both at zero pressure and 0 K.", "In our tests, two codes' Grüneisen parameters differed by up to 0.15 for lines above 170 cm⁻¹, and mostly by up to 0.4 for those from 90 to 150, and none under 90 was compared. For a line near 90 cm⁻¹ that pressure softens fast, they were −5.9 and −4.4.", "Polar modes are taken at their transverse frequencies.", "The remaining notes are on the crystal's structure and ground state.", "In our tests on five chlorides and bromides, the gap in r²SCAN with a U was up to 1.5 eV too narrow. We have tested no fluoride, whose gap may be several eV too narrow.", "r²SCAN+U can choose the wrong magnetic order, or give one to a crystal that really has none."], "values": {"highest_mode_slope_cm-1_per_GPa": -11.2, "highest_mode_gruneisen_parameter": -0.21, "least_gruneisen_parameter_of_modes_from_50_cm-1": -0.21, "modes": [{"frequency_cm-1": 92, "symmetry": "Eg", "allowed_in": "Raman", "gruneisen_parameter": 5.7, "slope_cm-1_per_GPa": 44.3, "kinetic_energy_and_motion": "F 100%"}, {"frequency_cm-1": 153, "symmetry": "Eu", "allowed_in": "infrared", "gruneisen_parameter": 0.1, "slope_cm-1_per_GPa": 1.6, "kinetic_energy_and_motion": "F 98%"}, {"frequency_cm-1": 170, "symmetry": "Ag", "allowed_in": "Raman", "gruneisen_parameter": 4.9, "slope_cm-1_per_GPa": 70.6, "kinetic_energy_and_motion": "F 100%"}, {"frequency_cm-1": 173, "symmetry": "Au", "allowed_in": "infrared", "gruneisen_parameter": 1.06, "slope_cm-1_per_GPa": 15.5, "kinetic_energy_and_motion": "F 90%"}, {"frequency_cm-1": 202, "symmetry": "Au", "allowed_in": "infrared", "gruneisen_parameter": -0.07, "slope_cm-1_per_GPa": -1.2, "kinetic_energy_and_motion": "F 64%, Fe 22%"}, {"frequency_cm-1": 205, "symmetry": "Eu", "allowed_in": "infrared", "gruneisen_parameter": -0.06, "slope_cm-1_per_GPa": -1.0, "kinetic_energy_and_motion": "F 53%, Fe 24%, Sc 23%"}, {"frequency_cm-1": 259, "symmetry": "Ag", "allowed_in": "Raman", "gruneisen_parameter": 0.35, "slope_cm-1_per_GPa": 7.7, "kinetic_energy_and_motion": "F 100%"}, {"frequency_cm-1": 279, "symmetry": "Eg", "allowed_in": "Raman", "gruneisen_parameter": 0.84, "slope_cm-1_per_GPa": 19.9, "kinetic_energy_and_motion": "F 100%"}, {"frequency_cm-1": 384, "symmetry": "Eu", "allowed_in": "infrared", "gruneisen_parameter": 0.27, "slope_cm-1_per_GPa": 8.7, "kinetic_energy_and_motion": "Sc 46%, Fe 42%"}, {"frequency_cm-1": 391, "symmetry": "Au", "allowed_in": "infrared", "gruneisen_parameter": 0.61, "slope_cm-1_per_GPa": 20.3, "kinetic_energy_and_motion": "Sc 49%, Fe 42%"}, {"frequency_cm-1": 441, "symmetry": "Eg", "allowed_in": "Raman", "gruneisen_parameter": 0.01, "slope_cm-1_per_GPa": 0.4, "kinetic_energy_and_motion": "F 100%; stretches Fe–F and Sc–F"}, {"frequency_cm-1": 473, "symmetry": "Au", "allowed_in": "infrared", "gruneisen_parameter": -0.02, "slope_cm-1_per_GPa": -0.7, "kinetic_energy_and_motion": "F 84%; stretches Fe–F and Sc–F"}, {"frequency_cm-1": 478, "symmetry": "Eu", "allowed_in": "infrared", "gruneisen_parameter": 0.02, "slope_cm-1_per_GPa": 0.7, "kinetic_energy_and_motion": "F 84%; stretches Fe–F and Sc–F"}, {"frequency_cm-1": 637, "symmetry": "Ag", "allowed_in": "Raman", "gruneisen_parameter": -0.21, "slope_cm-1_per_GPa": -11.2, "kinetic_energy_and_motion": "F 100%; stretches Fe–F and Sc–F"}], "bulk_modulus_GPa": 12, "percent_change_of_axes_for_1_percent_of_volume": {"a": 0.53, "c": -0.06}}, "structure": {"cell": {"a": 5.321, "c": 13.724}, "sites": [["Fe", "3a", 0, 0, 0], ["Sc", "3b", 0, 0, 0.5], ["F", "18f", 0.0076, 0.4121, 0.7483]], "relaxed_in": "r²SCAN+U (U = 2.5 eV on Fe)", "starting_structure": "a calculated one, made by putting other elements into a structure from the Materials Project or the Crystallography Open Database and relaxing it with the learned potential PET-OMat"}, "ground_state": {"method": "r²SCAN+U", "program": "dft", "energy_above_hull_meV_per_atom": 8, "magnetic_order": "antiferromagnetic"}, "notes_on_the_results": {"notes": ["A separate calculation of its harmonic spectrum, by frozen waves, found no imaginary mode at its own wavevectors."]}, "run_times": {"this_property": ["r²SCAN+U relaxation in a fixed cell, 5 runs (16 atoms, 196 k-points, spin-polarised): from 12 s (1 step) to 27 s (4 steps) on 16 vCPUs (AMD EPYC), summing to 94 s.", "r²SCAN+U finite-difference Γ-point phonons with their ground state, 3 runs (16 atoms, 49 k-points, spin-polarised): 2.7 to 3.0 min each on 16 vCPUs (Intel Xeon), summing to 8.5 min.", "Together these used 2.7 vCPU-hours."]}}